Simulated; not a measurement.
{"formula": "YCuOTe", "space_group": "P4/nmm", "property": "band gap", "method": {"name": "HSE06, without phonons or spin–orbit coupling, but for the values that name the coupling", "program": "dft", "known_error": "In our tests on 80 compounds of Cu or Ag, HSE06 missed the measured gap by 0.35 eV on average, and was usually too narrow."}, "notes": ["HSE06's band edges were sought on its k-mesh, at points where the ground state's bands lie at or near their edges, and where its own levels pointed to a narrower gap. So a place that symmetry doesn't fix is usually taken from those bands, and is only rough.", "The change that spin–orbit coupling makes to the gap is from HSE06 made self-consistent with it.", "Coordinates of k are in the reciprocal axes of the conventional cell."], "values": {"band_gap_eV": 2.13, "gap_type": "indirect", "valence_top_at": "near k = (0.25, 0, 0)", "conduction_bottom_at": "near k = (0.42, 0.4, 0)", "least_direct_gap_eV": 2.67, "least_direct_gap_at": "Γ", "band_gap_with_spin_orbit_eV": 1.91, "least_direct_gap_with_spin_orbit_eV": 2.45}, "structure": {"origin_choice": 2, "cell": {"a": 3.982, "c": 9.391}, "sites": [["Y", "2c", 0.25, 0.25, 0.3862], ["Cu", "2a", 0.75, 0.25, 0], ["O", "2b", 0.75, 0.25, 0.5], ["Te", "2c", 0.25, 0.25, 0.8141]], "relaxed_in": "r²SCAN", "starting_structure": "a calculated one from the Open Quantum Materials Database"}, "ground_state": {"method": "r²SCAN", "program": "dft", "energy_above_hull_meV_per_atom": 43, "band_gap_eV": 1.64, "band_gap_with_spin_orbit_eV": 1.45, "magnetic_order": "none"}, "run_times": {"this_property": ["HSE06 single point with band energies, 2 runs (8 atoms, bands at 3 k-points): 13 s (36 k-points) and 19 s (64 k-points) on 16 vCPUs (AMD EPYC).", "HSE06+SOC single point with band energies (8 atoms, 36 k-points, bands at 3 k-points): 80 s on 16 vCPUs (AMD EPYC).", "Together these used 30 vCPU-minutes."]}}